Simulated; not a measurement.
{"material": "amorphous SiO₂/largely crystalline HfO₂ with an oxide layer of 50% Sr and 50% Ta", "family": "dipole layers between amorphous silica and largely crystalline hafnia", "design": {"dopant": "Ta", "codopant": "Sr", "share": 50}, "added_cations_1e14_per_cm2": {"Sr": 3.63, "Ta": 3.63}, "method": "Learned potentials made this structure. NEP89 quenched the two films, and PET-MAD relaxed them, and then, with every mass set to 25 u, melted the middle of the stack at 5000 K, held it at 3200 K for 4.5 ps, cooled it to 1400 K in 9 ps and then to 100 K, and relaxed it. r²SCAN at 500 eV (PAW, Γ point, dipole correction) then relaxed it for up to 12 steps, towards 0.12 eV/Å. Atoms tagged 0 stayed where the potentials put them, and those tagged 2 moved as one body. The undoped stacks' and crystalline oxides' values were calculated beforehand in the DFT code, with the same PAW files. A threshold shift is the vacuum step of a blank, which is the same stack with a layer of HfO₂, less this stack's.", "check_against_measurements": "This method missed its check: for six elements, differences between mean shifts were 0.32 V off, where 0.25 was allowed and predicting no change gives 0.44. That supports a large change's direction, and not its size. The other quantities are unchecked. Measured with Sr alone, in other stacks: the most negative of five caps of unknown dose (Kirsch et al., Applied Physics Letters, 2008), whose shifts were 0.25 to 0.6 V in size (Sivasubramani et al., VLSI Symposium 2007).", "limits": "There is no silicon channel, gate metal or fixed charge, and the layer was put at the interface by hand. The potentials have no explicit long-range electrostatics. PET-MAD's energies favour large dipoles more than r²SCAN's do, so it probably exaggerates differences between layers. The slab's free faces can set its gap. The melt's height is fixed by an assumed volume for each oxide, which the added thickness mostly repeats.", "note": "This is one small glass. Its step scatters from glass to glass by 0.6 to 1.2 V, depending on the layer, so only the mean of many is a prediction. A state's shares are as the DFT code divides it among the atoms, and another division would give other shares.", "zero_of_the_shifts": "The blank only adds HfO₂ to HfO₂, which should shift nothing, yet its vacuum step lies 0.26 ± 0.05 V from that of the stack with no layer, for an unknown cause. So the zero of these shifts is unsure by about that much, and those from the blank were mostly more negative than the measured ones.", "threshold_shift_of_all_cells_V": {"mean": -0.627, "standard_error": 0.074, "cells": 128, "mean_from_the_stack_with_no_layer": -0.362}, "r2SCAN": {"vacuum_step_hafnia_less_silica_eV": -2.068, "slab_gap_eV": 3.39, "highest_filled_state_shares": {"O": 0.94, "Si": 0.04, "Hf": 0.0, "Ta": 0.0, "Sr": 0.02}, "lowest_empty_state_shares": {"O": 0.34, "Si": 0.0, "Hf": 0.1, "Ta": 0.55, "Sr": 0.0}, "threshold_shift_V": 1.052, "largest_force_left_eV_per_angstrom": 0.097, "dopants": {"Sr": {"effective_coordination_number": 5.64, "oxygen_bond_angstrom": 2.508, "share_of_its_oxygens_on_Si": 0.43, "share_of_its_oxygens_on_Hf": 0.48}, "Ta": {"effective_coordination_number": 5.18, "oxygen_bond_angstrom": 1.955, "share_of_its_oxygens_on_Si": 0.3, "share_of_its_oxygens_on_Hf": 0.5}}, "Si_O_Si_bridges": 42, "oxygens_on_one_Si": 12, "O_O_bonds": 0}, "structure_from_the_learned_potentials": {"cell_angstrom": [10.5, 10.5, 29.0], "elements": "O Si O O O Si Si Si Si O O Si O O O O Si O O O O O O Si O Si O O O O O Si O O O O Si O O Si O O Si O Si Si O O O Si Si Si Si O Si Si O Si O O O Si Si O O O O O O O O O O Hf O O O Hf Hf Hf O O O Hf O O O O Hf Hf Hf Hf O Hf Hf O O O O O Hf Hf O O O Hf Hf Hf O O O O O O O Hf O O O O O O O Hf O O Hf Hf Hf O O Hf O O O O Hf O O O O O O Hf O O Ta Sr O O O O O O O Sr O O Ta O O Ta Ta Sr Sr O", "tags": "1001110111111100000110001101011101111010101110000101000111010000011100012222111221212111111121221122212122212222111211122112121221112211221122121111111111111111111111", "positions_angstrom": [[8.431, 9.642, 16.175], [4.524, 10.298, 5.676], [1.972, 4.996, 6.222], [3.466, 0.159, 9.642], [0.438, 3.32, 11.891], [1.791, 2.764, 12.585], [3.104, 3.962, 6.792], [0.892, 9.257, 11.69], [5.759, 7.326, 9.92], [0.621, 8.173, 10.498], [0.112, 0.127, 11.364], [5.514, 1.088, 13.093], [2.688, 1.753, 11.694], [6.113, 4.906, 12.774], [4.598, 0.019, 7.314], [3.506, 0.895, 5.013], [0.924, 6.164, 6.687], [7.426, 4.479, 6.069], [9.435, 8.549, 8.386], [0.61, 8.782, 13.266], [6.506, 7.015, 14.125], [1.912, 10.171, 6.617], [0.801, 6.593, 8.256], [9.848, 1.529, 6.02], [4.328, 1.25, 14.18], [3.444, 3.939, 16.587], [3.828, 8.836, 5.452], [7.53, 4.351, 10.741], [4.62, 3.964, 6.125], [2.705, 4.017, 13.08], [4.608, 6.265, 9.5], [10.312, 7.432, 9.281], [3.237, 8.404, 7.97], [4.061, 6.263, 13.181], [2.241, 2.844, 16.684], [1.666, 6.446, 14.016], [3.38, 0.343, 11.259], [7.57, 10.186, 7.269], [3.306, 4.491, 18.168], [2.565, 8.672, 6.496], [8.638, 1.736, 11.793], [9.697, 3.078, 6.427], [6.197, 3.833, 11.568], [5.863, 7.33, 11.544], [5.647, 6.474, 12.91], [2.15, 1.126, 5.896], [9.974, 0.565, 7.333], [9.91, 5.659, 6.303], [6.497, 2.114, 6.656], [4.714, 4.704, 9.124], [7.138, 0.727, 6.086], [8.959, 0.253, 11.145], [8.919, 4.444, 6.775], [8.658, 4.427, 8.393], [4.135, 9.626, 8.599], [8.139, 5.387, 9.614], [5.361, 8.791, 9.339], [2.902, 5.412, 13.855], [6.092, 4.233, 8.271], [2.481, 9.592, 11.776], [2.488, 2.455, 6.791], [8.942, 10.105, 8.151], [6.124, 3.7, 6.728], [1.508, 7.546, 6.013], [8.492, 1.073, 5.241], [7.091, 6.62, 9.297], [8.678, 0.344, 9.549], [9.426, 6.297, 10.047], [3.309, 4.565, 8.257], [6.03, 0.002, 5.14], [0.724, 1.404, 5.163], [4.927, 3.875, 10.521], [3.586, 2.713, 22.169], [5.336, 3.83, 22.451], [0.089, 5.24, 21.969], [5.329, 5.201, 23.92], [0.252, 6.766, 18.106], [7.312, 10.449, 19.932], [7.102, 5.517, 19.726], [7.089, 1.247, 23.56], [7.087, 10.49, 21.978], [5.853, 0.883, 16.524], [1.835, 10.451, 23.932], [5.482, 2.931, 18.436], [7.083, 7.964, 22.161], [5.272, 9.61, 20.085], [1.801, 9.223, 20.262], [8.296, 9.497, 11.809], [4.272, 10.274, 15.598], [3.391, 0.104, 19.813], [0.02, 5.521, 19.803], [1.812, 2.798, 18.794], [3.574, 5.241, 21.969], [8.852, 2.736, 18.689], [8.84, 3.829, 22.454], [8.833, 5.204, 23.921], [8.944, 1.29, 20.088], [5.279, 4.077, 20.133], [8.841, 10.451, 23.93], [5.336, 10.452, 23.934], [5.334, 9.082, 22.461], [3.586, 5.672, 19.864], [3.583, 10.489, 21.977], [8.431, 2.046, 16.817], [0.088, 2.714, 22.171], [3.58, 6.492, 23.554], [1.837, 3.831, 22.457], [0.084, 0.082, 19.831], [0.088, 10.491, 21.973], [0.082, 7.965, 22.164], [5.34, 2.394, 23.98], [1.829, 7.644, 23.984], [0.07, 9.259, 18.222], [1.772, 6.675, 19.987], [8.82, 4.132, 20.319], [3.588, 1.244, 23.56], [3.132, 5.034, 15.453], [8.94, 6.866, 16.083], [3.555, 7.222, 18.424], [1.839, 2.394, 23.987], [5.334, 7.641, 23.982], [7.3, 9.148, 18.448], [6.797, 1.655, 19.044], [7.081, 6.494, 23.55], [0.04, 4.089, 18.338], [7.079, 5.24, 21.965], [5.504, 8.106, 18.358], [8.834, 9.082, 22.457], [0.088, 1.243, 23.561], [1.852, 4.134, 20.318], [5.126, 8.783, 16.602], [8.846, 7.853, 17.759], [7.09, 2.715, 22.167], [8.83, 7.644, 23.981], [5.394, 6.646, 20.04], [1.77, 1.3, 20.206], [1.832, 9.082, 22.458], [3.582, 7.965, 22.17], [8.791, 6.638, 19.608], [5.015, 3.574, 16.536], [1.833, 5.202, 23.931], [8.838, 2.394, 23.987], [8.954, 9.325, 20.412], [0.082, 6.496, 23.554], [9.033, 4.019, 14.168], [2.907, 9.727, 18.09], [9.628, 2.583, 13.187], [8.358, 8.482, 13.845], [0.99, 2.098, 13.881], [6.622, 0.255, 14.011], [6.87, 6.696, 17.907], [9.06, 1.2, 14.438], [7.248, 4.111, 18.232], [6.143, 2.439, 12.405], [1.74, 7.767, 16.373], [7.102, 5.215, 15.635], [3.823, 8.676, 14.287], [0.188, 1.598, 18.336], [1.766, 8.07, 18.421], [2.216, 10.152, 15.431], [3.804, 1.853, 18.845], [2.053, 8.414, 14.604], [7.584, 0.712, 15.73], [0.377, 5.463, 15.983], [0.441, 1.016, 16.013], [4.883, 0.242, 11.849]]}, "structure_after_r2SCAN": {"cell_angstrom": [10.5, 10.5, 29.0], "elements": "O Si O O O Si Si Si Si O O Si O O O O Si O O O O O O Si O Si O O O O O Si O O O O Si O O Si O O Si O Si Si O O O Si Si Si Si O Si Si O Si O O O Si Si O O O O O O O O O O Hf O O O Hf Hf Hf O O O Hf O O O O Hf Hf Hf Hf O Hf Hf O O O O O Hf Hf O O O Hf Hf Hf O O O O O O O Hf O O O O O O O Hf O O Hf Hf Hf O O Hf O O O O Hf O O O O O O Hf O O Ta Sr O O O O O O O Sr O O Ta O O Ta Ta Sr Sr O", "tags": "1001110111111100000110001101011101111010101110000101000111010000011100012222111221212111111121221122212122212222111211122112121221112211221122121111111111111111111111", "positions_angstrom": [[8.729, 9.92, 15.739], [4.524, 10.298, 5.676], [1.972, 4.996, 6.222], [3.388, 0.114, 9.622], [0.468, 3.512, 11.418], [1.808, 3.041, 12.189], [3.104, 3.962, 6.792], [0.818, 9.407, 11.59], [5.858, 7.365, 9.782], [0.644, 8.273, 10.435], [0.157, 0.312, 11.158], [5.508, 1.231, 12.988], [2.68, 1.87, 11.506], [6.019, 5.011, 12.732], [4.598, 0.019, 7.314], [3.506, 0.895, 5.013], [0.924, 6.164, 6.687], [7.426, 4.479, 6.069], [9.435, 8.549, 8.386], [0.496, 8.964, 13.133], [6.494, 7.154, 14.002], [1.912, 10.171, 6.617], [0.801, 6.593, 8.256], [9.848, 1.529, 6.02], [4.376, 1.45, 14.112], [3.641, 4.132, 16.079], [3.828, 8.836, 5.452], [7.502, 4.518, 10.729], [4.62, 3.964, 6.125], [2.751, 4.321, 12.501], [4.678, 6.303, 9.46], [10.332, 7.463, 9.263], [3.237, 8.404, 7.97], [4.086, 6.604, 12.779], [2.579, 2.899, 16.218], [1.707, 6.675, 13.562], [3.348, 0.426, 11.208], [7.57, 10.186, 7.269], [3.402, 4.745, 17.613], [2.565, 8.672, 6.496], [8.668, 2.0, 11.483], [9.697, 3.078, 6.427], [6.172, 3.95, 11.518], [6.151, 7.379, 11.38], [5.707, 6.629, 12.746], [2.15, 1.126, 5.896], [9.974, 0.565, 7.333], [9.91, 5.659, 6.303], [6.497, 2.114, 6.656], [4.719, 4.735, 9.09], [7.138, 0.727, 6.086], [8.99, 0.458, 11.034], [8.919, 4.444, 6.775], [8.658, 4.427, 8.393], [4.135, 9.626, 8.599], [8.155, 5.458, 9.548], [5.397, 8.839, 9.296], [2.942, 5.658, 13.37], [6.092, 4.233, 8.271], [2.439, 9.71, 11.857], [2.488, 2.455, 6.791], [8.942, 10.105, 8.151], [6.124, 3.7, 6.728], [1.508, 7.546, 6.013], [8.492, 1.073, 5.241], [7.149, 6.671, 9.072], [8.603, 0.398, 9.48], [9.428, 6.352, 10.047], [3.309, 4.565, 8.257], [6.03, 0.002, 5.14], [0.724, 1.404, 5.163], [4.904, 3.922, 10.492], [3.906, 2.87, 21.655], [5.656, 3.987, 21.936], [0.41, 5.397, 21.454], [5.65, 5.358, 23.405], [0.556, 6.925, 17.651], [7.651, 10.639, 19.453], [7.343, 5.647, 19.227], [7.409, 1.404, 23.046], [7.407, 10.647, 21.464], [6.055, 1.288, 16.367], [2.155, 10.608, 23.418], [5.848, 2.961, 17.772], [7.404, 8.121, 21.647], [5.595, 9.788, 19.604], [2.175, 9.395, 19.7], [8.38, 9.753, 11.813], [4.298, 10.465, 15.528], [3.732, 0.313, 19.303], [0.338, 5.661, 19.313], [2.112, 2.962, 18.281], [3.895, 5.398, 21.454], [9.156, 2.901, 18.273], [9.16, 3.986, 21.939], [9.153, 5.36, 23.406], [9.304, 1.433, 19.65], [5.557, 4.27, 19.534], [9.162, 10.608, 23.416], [5.657, 10.608, 23.419], [5.654, 9.238, 21.946], [3.917, 5.816, 19.341], [3.903, 10.646, 21.462], [8.635, 2.219, 16.454], [0.409, 2.871, 21.657], [3.9, 6.649, 23.04], [2.157, 3.988, 21.943], [0.42, 0.242, 19.32], [0.408, 10.648, 21.458], [0.403, 8.122, 21.65], [5.66, 2.551, 23.466], [2.149, 7.801, 23.469], [0.41, 9.414, 17.721], [2.087, 6.837, 19.487], [9.124, 4.295, 19.836], [3.908, 1.401, 23.046], [3.173, 5.155, 14.926], [9.18, 7.075, 15.721], [3.888, 7.442, 17.947], [2.159, 2.55, 23.473], [5.654, 7.798, 23.468], [7.628, 9.343, 17.977], [7.155, 1.911, 18.759], [7.402, 6.651, 23.035], [0.328, 4.249, 17.837], [7.399, 5.397, 21.45], [5.824, 8.304, 17.931], [9.155, 9.239, 21.942], [0.409, 1.399, 23.046], [2.15, 4.29, 19.822], [5.555, 9.119, 16.212], [9.155, 8.02, 17.409], [7.411, 2.872, 21.652], [9.15, 7.8, 23.467], [5.685, 6.838, 19.606], [2.091, 1.459, 19.698], [2.152, 9.239, 21.943], [3.902, 8.121, 21.656], [9.089, 6.763, 19.14], [5.236, 3.91, 16.025], [2.153, 5.359, 23.416], [9.158, 2.551, 23.473], [9.294, 9.465, 19.891], [0.403, 6.652, 23.04], [9.114, 4.446, 13.73], [3.31, 10.009, 17.5], [9.65, 2.964, 12.796], [8.451, 8.478, 13.67], [0.995, 2.564, 13.559], [6.651, 0.397, 13.827], [7.144, 6.87, 17.487], [9.04, 1.623, 14.068], [7.542, 4.271, 17.719], [6.195, 2.552, 12.326], [2.077, 7.886, 15.941], [7.294, 5.339, 15.317], [4.04, 8.973, 14.094], [0.473, 1.758, 17.856], [2.063, 8.188, 17.928], [2.214, 10.312, 15.038], [4.134, 2.085, 18.411], [2.242, 8.641, 14.183], [7.729, 0.907, 15.369], [0.545, 5.627, 15.511], [0.489, 1.216, 15.532], [4.853, 0.374, 11.77]]}, "run_times": ["melt and quench of 2 cells with the learned potential PET-MAD, 64 runs (166 atoms): 3,141 to 6,192 s each on 4 vCPUs (AMD EPYC).", "r²SCAN relaxation, 128 runs (166 atoms): 117 to 1,399 s each on 16 vCPUs (AMD EPYC, Intel Xeon).", "HSE06 single point, 4 runs (166 atoms): 472 to 750 s each on 16 vCPUs (AMD EPYC, Intel Xeon)."]}